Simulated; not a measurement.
{"formula": "Na2Rh2GeO6", "space_group": "C2/m", "property": "refractive index and optical absorption", "method": {"name": "r²SCAN by independent particles, moved to HSE06's gap, without excitons, local fields, phonons or spin–orbit coupling", "program": "dft", "known_error": "In our tests on 54 crystals with direct gaps over 1.2 eV, it missed the refractive index measured below the gap by 3% on average, while Abbe numbers were about a quarter too high, and absorption near the edge was often only half the measured."}, "notes": ["If this gap lies between the filled and the empty d levels of Rh, excitations within that shell can absorb light far below it.", "The onsets share the error of HSE06's gap. In our tests on 13 compounds of Ru, Rh or Os without moments, to which it gave under 2.3 eV, HSE06's gap was always wider than the measured one, by 0.35 eV on average.", "Coordinates of k are in the reciprocal axes of the conventional cell.", "The remaining notes are on the crystal's structure and ground state.", "In our tests on compounds of Rh, Ir, Pd, Pt or Au with oxygen or a halogen, the gap in r²SCAN was typically 30 to 50% narrower than HSE06's, which may itself be too wide."], "structure": {"cell": {"a": 5.217, "b": 9.026, "c": 5.642, "beta": 109.04}, "sites": [["Na", "4g", 0, 0.1729, 0], ["Rh", "4h", 0, 0.334, 0.5], ["Ge", "2c", 0, 0, 0.5], ["O", "4i", 0.2435, 0, 0.3096], ["O", "8j", 0.225, 0.1609, 0.6901]], "relaxed_in": "r²SCAN", "starting_structure": "a calculated one from the Alexandria database"}, "values": {"refractive_index_at_long_wavelengths": 2.09, "electronic_permittivity": 4.36, "refractive_index_at_589_nm": 2.15, "refractive_index_at_589_nm_by_polarisation": {"perpendicular to the ab plane": 1.94, "along b": 2.24, "along a": 2.26}, "birefringence_at_long_wavelengths": 0.289, "birefringence_at_589_nm": 0.326, "abbe_number": 23, "onset_of_direct_absorption_at_1_per_μm_eV": 3.9, "onset_above_band_gap_eV": 0.12, "onset_of_direct_absorption_at_10_per_μm_eV": 4.3, "direct_absorption_at_589_nm_per_μm": 0, "efficiency_of_an_ideal_solar_cell_0.5_μm_thick_by_direct_absorption_percent": 0.1}, "ground_state": {"method": "r²SCAN", "program": "dft", "energy_above_hull_meV_per_atom": 0, "magnetic_order": "none"}, "notes_on_the_results": {"notes": ["Every transition is moved up by 1.60 eV, which makes the least direct gap 3.89 eV, as in HSE06. The band gap in HSE06 is 3.78 eV, and without phonons nothing is absorbed between the two.", "The transition across r²SCAN's least direct gap, at the zone-boundary point k = (0, 1, 0.5), is forbidden or nearly so: its Kane energy 2|p|²/m is under 0.01 eV. The first transition at that point whose mean Kane energy is 1 eV or more lies 2.41 eV higher.", "The polarisations' onsets lie close together: their spread, from where one reaches 1 per μm to where all do, is 0.07 eV.", "Up to 11 eV, the mean ε₂, smoothed by 0.1 eV, has 5 peaks, of which the lowest in energy and the most prominent are 2.4 at 4.7 eV, 2.8 at 5.4 eV, 6.1 at 6.4 eV and 9.1 at 7.4 eV."]}, "run_times": {"this_property": ["HSE06 single point with band energies (11 atoms, 84 k-points, bands at 8 k-points): 14 s on 16 vCPUs (AMD EPYC).", "r²SCAN single point with independent-particle optics (11 atoms, 135 k-points, 91 bands, k·p interpolation between the k-points): 64 s on 4 vCPUs (AMD EPYC).", "r²SCAN single point with independent-particle optics (11 atoms, 135 k-points, 1 k-point for the optics, 26 empty bands): 17 s on 4 vCPUs (Intel Xeon).", "Together these used 9.1 vCPU-minutes."]}}